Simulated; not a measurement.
{"formula": "CaCeReH6", "space_group": "F-43m", "property": "magnetic ground state among collinear orders", "method": {"name": "r²SCAN", "program": "dft", "known_error": "On compounds of Ce, Yb and the actinides in our tests, it told rightly whether a magnet has a net moment or is an antiferromagnet in 29 of 41, and gave moments to 30 of 43 that have no magnetic order. Its competing phases and elements may have used any of our builds. Put on one zero, their energies agreed within 0.13 meV per atom in nine of ten, but about one magnetic run in fifty ended in another state."}, "notes": ["The moments are spins alone, and a site's is that within a sphere whose radius is about 0.4 of its atom's shortest bond.", "The values with spin–orbit coupling rest on a further run, with no atom moved and the spins started along c. All the others leave it out. A small change in Ce's spin doesn't show that the coupling matters little.", "r²SCAN leaves the 4f electron of trivalent Ce at the Fermi level, which can make an insulator a metal. A partly filled 4f shell has several states in r²SCAN, and a calculation can end in one that is up to 0.1 eV per atom above the lowest.", "The moment on Ce is the spin alone, without the orbital moment, which opposes the spin and is usually larger."], "caution": "Some of these results are doubtful; see the notes after them.", "structure": {"cell": {"a": 7.355}, "sites": [["Ca", "4a", 0, 0, 0], ["Ce", "4b", 0.5, 0.5, 0.5], ["Re", "4c", 0.25, 0.25, 0.25], ["H", "24g", 0.0088, 0.25, 0.25]], "relaxed_in": "r²SCAN", "starting_structure": "a calculated one, made by putting other elements into a structure from the Materials Project or the Crystallography Open Database and relaxing it with the learned potential PET-OMat"}, "values": {"magnetic_order": "ferromagnetic", "kind_of_order_is_decided_in_this_method": false, "net_moment_μB_per_formula_unit": 1.0, "magnetisation_T": 0.12, "site_moments_μB": {"Ce": 0.96}, "with_spin_orbit": {"sizes_of_spin_moments_μB": {"Ce": 0.95}, "net_spin_moment_μB_per_formula_unit": 0.99}, "without_it_on_the_same_k_points": {"sizes_of_spin_moments_μB": {"Ce": 0.96}, "net_spin_moment_μB_per_formula_unit": 1.0}, "list_of_orders": [{"order": "parallel spins", "energy_meV_per_magnetic_atom": 0}, {"order": "spins opposed in half of the Ce–Ce pairs at 5.20 Å and all at 7.36 Å", "energy_meV_per_magnetic_atom": 1.0}, {"order": "spins opposed in 2/3 of the Ce–Ce pairs at 5.20 Å and 1/3 at 7.36 Å", "energy_meV_per_magnetic_atom": 1.2}, {"order": "spins opposed in 2/3 of the Ce–Ce pairs at 5.20 Å and none at 7.36 Å", "energy_meV_per_magnetic_atom": 1.3}]}, "ground_state": {"method": "r²SCAN", "program": "dft", "energy_above_hull_meV_per_atom": 0}, "notes_on_the_results": {"notes": ["By their coarse meshes of k-points, the list's energies can be several meV off.", "The magnetic order is undecided, since the lowest states are too close to rank with confidence. One of them has opposed spins and no net moment, and the values are for another.", "This is the lowest state found from five collinear starts. The list's distances and energies, per Ce, are from rougher runs with fewer k-points, on the structure relaxed from parallel spins. With the full k-points, and relaxed only where that promised a gain, the best other state lies 1.0 meV per Ce higher. The list leaves out the state without moments, which lies at +587.", "Beside the open 4f shell of trivalent Ce, the gap in r²SCAN usually opens at the 4f levels, and one of this size was typically a third of HSE06's in our tests."]}}